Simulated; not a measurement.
{"formula": "Na2CdTiO4", "space_group": "I-4", "property": "refractive index and optical absorption", "method": {"name": "r²SCAN by independent particles, moved to HSE06's gap, without excitons, local fields, phonons or spin–orbit coupling", "program": "dft", "known_error": "In our tests on 54 crystals with direct gaps over 1.2 eV, it missed the refractive index measured below the gap by 3% on average, while Abbe numbers were about a quarter too high, and absorption near the edge was often only half the measured."}, "notes": ["The onsets share the error of HSE06's gap. In our tests on 35 oxides of early transition metals to which it gave over 4 eV, HSE06's gap was always wider than the measured one, mostly an edge of absorption, by 1.0 eV on average.", "The remaining notes are on the crystal's structure and ground state.", "In a wide-gap oxide of Ti, V, Nb, Ta, Mo or W, the gap in r²SCAN is typically 0 to 15% below the measured edge of absorption, by our tests."], "values": {"refractive_index_at_long_wavelengths": 1.77, "electronic_permittivity": 3.14, "refractive_index_at_589_nm": 1.81, "refractive_index_at_589_nm_by_polarisation": {"across c": 1.8, "along c": 1.82}, "birefringence_at_long_wavelengths": 0.017, "birefringence_at_589_nm": 0.019, "abbe_number": 32, "onset_of_direct_absorption_at_1_per_μm_eV": 4.95, "onset_above_band_gap_eV": 0.6, "onset_of_direct_absorption_at_10_per_μm_eV": 5.59, "direct_absorption_at_589_nm_per_μm": 0, "efficiency_of_an_ideal_solar_cell_0.5_μm_thick_by_direct_absorption_percent": 0.0}, "structure": {"cell": {"a": 5.097, "c": 9.227}, "sites": [["Na", "2a", 0, 0, 0], ["Na", "2c", 0, 0.5, 0.25], ["Cd", "2b", 0, 0, 0.5], ["Ti", "2d", 0, 0.5, 0.75], ["O", "8g", 0.2005, 0.2823, 0.6386]], "relaxed_in": "r²SCAN", "starting_structure": "a calculated one from the Alexandria database"}, "ground_state": {"method": "r²SCAN", "program": "dft", "energy_above_hull_meV_per_atom": 54, "magnetic_order": "none"}, "notes_on_the_results": {"notes": ["Every transition is moved up by 1.10 eV, which makes the least direct gap 4.89 eV, as in HSE06. The band gap in HSE06 is 4.35 eV, and without phonons nothing is absorbed between the two.", "The transition across r²SCAN's least direct gap, at Γ, is weak: its Kane energy 2|p|²/m is 0.40 eV, as a mean over polarisations (0.60 across c and 0.00 along c). That is summed over the 2 transitions within about 0.03 eV of the lowest. The first transition at that point whose mean Kane energy is 1 eV or more lies 0.51 eV higher.", "The polarisations' onsets lie close together: their spread, from where one reaches 1 per μm to where all do, is 0.05 eV.", "Up to 12 eV, the mean ε₂, smoothed by 0.1 eV, has peaks of 4.4 at 6.9 eV, 4.8 at 7.9 eV and 5.3 at 9.0 eV."]}, "run_times": {"this_property": ["HSE06 single point (8 atoms, 4×4×4 k-mesh): 5 s on 16 vCPUs (AMD EPYC).", "r²SCAN single point with independent-particle optics (8 atoms, 128 k-points, 68 bands, k·p interpolation between the k-points): 14 s on 4 vCPUs (AMD EPYC).", "r²SCAN single point with independent-particle optics (8 atoms, 128 k-points, 1 k-point for the optics, 20 empty bands): 13 s on 4 vCPUs (Intel Xeon).", "Together these used 3.1 vCPU-minutes."]}}